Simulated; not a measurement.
{"formula": "Cs2KNpF6", "space_group": "R-3m", "property": "electric field gradients and quadrupole couplings", "method": {"name": "r²SCAN+U (U = 1 eV on Np)", "program": "dft", "known_error": "In our tests on 74 crystals, none a known magnet or with a U, 83 quadrupole couplings lay typically 10% from the measured ones, but small ones can be far off, and in four salts with nearly degenerate d orbitals Fe's Mössbauer splittings were mostly 1.6 to 3 times too large."}, "notes": ["The gradients are for atoms at rest. Vzz is the tensor's principal value of largest size. A coupling is the size of eQVzz/h, for the isotope's tabulated quadrupole moment Q (Stone, IAEA, INDC(NDS)-0833, 2021).", "Spin–orbit coupling is left out, which can move the gradients at and beside Np. In our tests it moved some heavy elements' by next to nothing, and Bi's in Bi₂Se₃ by over half.", "The gradients are those of the magnetic state, whose order, uneven filling of the orbitals or slight distortion can give a site a gradient or an asymmetry that the structure's symmetry forbids. Where it makes a site's atoms differ, the largest is given. An NQR line leaves out the hyperfine field of that order, which would split it.", "The remaining notes are on the crystal's structure and ground state.", "The ground state's moments on neptunium are the spins alone, without the orbital moments that spin–orbit coupling brings. The real moments on neptunium, and their order, may be quite different, or they may vanish.", "With spin–orbit coupling a gap in r²SCAN+U is usually too narrow, so it needn't be nearer the real one than the gap without.", "r²SCAN+U can choose the wrong magnetic order, or give one to a crystal that really has none."], "caution": "Some of these results are doubtful; see the notes after them.", "values": {"sites": {"Cs": {"Vzz_1e21_V_per_m2": -0.29, "asymmetry": 0.0, "isotope": "133Cs", "quadrupole_coupling_size_MHz": 0.024, "highest_NQR_line_MHz": 0.005}, "K": {"Vzz_1e21_V_per_m2": 0.39, "asymmetry": 0.0, "Vzz_axis": "along c", "isotope": "39K", "quadrupole_coupling_size_MHz": 0.568, "highest_NQR_line_MHz": 0.284}, "Np": {"Vzz_1e21_V_per_m2": null}, "F": {"Vzz_1e21_V_per_m2": -0.146, "asymmetry": 0.87}}}, "structure": {"cell": {"a": 6.812, "c": 16.984}, "sites": [["Cs", "6c", 0, 0, 0.2608], ["K", "3a", 0, 0, 0], ["Np", "3b", 0, 0, 0.5], ["F", "18h", 0.1539, 0.8461, 0.5832]], "relaxed_in": "r²SCAN+U (U = 1 eV on Np)", "starting_structure": "a calculated one from the Alexandria database"}, "ground_state": {"method": "r²SCAN+U", "program": "dft", "energy_above_hull_meV_per_atom": 23, "magnetic_order": "ferromagnetic", "kind_of_order_is_decided_in_this_method": false}, "notes_on_the_results": {"notes": ["In 10²¹ V/m², Vzz comes out as −33.6 (asymmetry 0.00) at Np. That isn't given as a value, since the f shell may be partly filled, and this calculation can't be relied on for which of its orbitals are filled.", "Where the asymmetry is near 1, Vzz's sign and axis say little.", "The remaining notes are on the crystal's structure and ground state.", "The crystal's relaxation began in space group Fm-3m with 10 atoms in the primitive cell, and didn't keep that symmetry.", "The magnetic order is undecided, since the lowest states are too close to rank with confidence.", "The gap depends on the order: in r²SCAN+U and on the same k-points, another state, with opposed spins and no net moment, has a gap that is 0.06 eV wider.", "The electrons with a U may settle in several states, and this is the lowest that a search found in this cell. An order of f orbitals can distort a crystal far more here than it really does."]}, "run_times": {"this_property": ["r²SCAN+U single point with electric field gradients (10 atoms, 6×6×6 k-mesh, spin-polarised): 63 s on 4 vCPUs (Intel Xeon)."]}}